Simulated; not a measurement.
{"formula": "Nb6MnRu", "space_group": "I4/mmm", "property": "magnetic ground state among collinear orders", "method": {"name": "r²SCAN", "program": "dft", "known_error": "On metals of V to Ni other than oxides and halides in our tests, it told rightly whether a magnet has a net moment or is an antiferromagnet in 82 of 96, made strong magnets' net moments 14% too large on average, and gave moments to 13 of 22 that have no magnetic order. Its competing phases and elements may have used any of our builds. Put on one zero, their energies agreed within 0.13 meV per atom in nine of ten, but about one magnetic run in fifty ended in another state."}, "notes": ["The moments are spins alone, and a site's is that within a sphere whose radius is about 0.4 of its atom's shortest bond.", "A label such as Nb2 counts that element's sites, in the structure's order.", "Plain r²SCAN's moments in the antiferromagnetic metals that we tested were about right where the measured ones are large, but 1 to 2 μB too high where those are about 2 μB or less. Plain r²SCAN also gives moments, small or large, to many metals that have no magnetic order."], "caution": "Some of these results are doubtful; see the notes after them.", "structure": {"cell": {"a": 4.571, "c": 12.876}, "sites": [["Nb", "4e", 0, 0, 0.2468], ["Nb", "8g", 0, 0.5, 0.1219], ["Mn", "2a", 0, 0, 0], ["Ru", "2b", 0, 0, 0.5]], "relaxed_in": "r²SCAN", "starting_structure": "a calculated one from the Alexandria database"}, "values": {"magnetic_order": "antiferromagnetic", "kind_of_order_is_decided_in_this_method": true, "net_moment_μB_per_formula_unit": 0.0, "site_moments_μB": {"Nb2": [0.3, -0.3], "Mn": [2.96, -2.96], "Ru": [0.23, -0.23]}, "list_of_orders": [{"order": "the ground state's order (spins opposed in none of the Mn–Mn pairs at 4.57 Å and all at 7.20 Å)", "energy_meV_per_magnetic_atom": -24}, {"order": "spins opposed in all of the Mn–Mn pairs at 4.57 Å and half at 7.20 Å", "energy_meV_per_magnetic_atom": -12.9}, {"order": "parallel spins", "energy_meV_per_magnetic_atom": 0}, {"order": "spins opposed in half of the Mn–Mn pairs at 4.57 Å and half at 7.20 Å", "energy_meV_per_magnetic_atom": 90}]}, "ground_state": {"method": "r²SCAN", "program": "dft", "energy_above_hull_meV_per_atom": 55}, "notes_on_the_results": {"notes": ["By their coarse meshes of k-points, the list's energies can be several meV off.", "Spins are parallel out to 6.47 Å, and opposed in all of the Mn–Mn pairs at 7.20 Å and in none at 9.14 Å. The spins form alternating (001) layers, 6.4 Å apart.", "This is the lowest state found from five collinear starts. The list's distances and energies, per Mn, are from rougher runs with fewer k-points, on the structure relaxed from parallel spins. With the two compared states relaxed and with the full k-points, this state lies 50 meV per Mn below parallel spins. The list leaves out the state without moments, which lies at +145."]}}